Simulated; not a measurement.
{"formula": "K2CrNpTe4", "space_group": "P2/m", "property": "relaxed structure and formation energy", "method": {"name": "r²SCAN+rVV10", "program": "dft", "known_error": "On compounds of Pa to Cm in our tests, with or without rVV10, it missed over 50 measured formation enthalpies by 0.07 to 0.08 eV per atom and 147 volumes by 2.2% on average. Its competing phases and elements may have used any of our builds."}, "notes": ["A learned potential took the relaxation's first steps, and DFT finished it. No distortion of lower symmetry was looked for, except any that an order of spins or orbitals brings, so the crystal may be unstable against one.", "In our tests the cohesive energies of 22 transition metals missed by 0.4 eV per atom on average, and a compound carries its elements' errors in proportion.", "In our tests the cohesive energies of Th to Cm missed by up to 1 eV per atom.", "The states at the Fermi level are averaged over about 0.1 eV.", "A label such as K1 counts that element's sites, in the structure's order.", "The formation energy is relative to bcc K, antiferromagnetic bcc Cr, α-Np and trigonal Te.", "Our list of phases has no other structure of this formula, so none was compared.", "A partly filled 5f shell has several states in r²SCAN, and a calculation can end in one that is up to 0.1 eV per atom above the lowest, with another gap and another ranking of the magnetic orders. In our tests, r²SCAN's volumes for metals with moments on uranium, plutonium or americium ran from 6% too small to 15% too large.", "The moments on neptunium are the spins alone, without the orbital moment, which opposes the spin and is usually as large or larger. The real moments on neptunium, and their order, may be quite different, and in many such metals they vanish.", "Neptunium has no stable isotope, so this crystal is radioactive.", "r²SCAN+rVV10 can give a metal moments that are too large, or that the real one lacks, and can choose the wrong order."], "caution": "Some of these results are doubtful; see the notes after them.", "structure": {"cell": {"a": 7.551, "b": 4.351, "c": 8.472, "beta": 107.5}, "sites": [["K", "1a", 0, 0, 0], ["K", "1e", 0.5, 0.5, 0], ["Cr", "1f", 0, 0.5, 0.5], ["Np", "1g", 0.5, 0, 0.5], ["Te", "2m", 0.2066, 0, 0.6938], ["Te", "2n", 0.2403, 0.5, 0.2926]], "relaxed_in": "r²SCAN+rVV10", "before_relaxation": {"source": "a calculated one from the Alexandria database", "space_group": "P2/m", "cell": {"a": 7.476, "b": 4.398, "c": 8.586, "beta": 107.33}, "sites": [["K", "1a", 0, 0, 0], ["K", "1e", 0.5, 0.5, 0], ["Cr", "1f", 0, 0.5, 0.5], ["Np", "1g", 0.5, 0, 0.5], ["Te", "2m", 0.2105, 0, 0.6891], ["Te", "2n", 0.2456, 0.5, 0.2963]]}}, "values": {"formation_energy_eV_per_atom": -1.053, "energy_above_hull_meV_per_atom": 69, "cohesive_energy_eV_per_atom": 3.62, "band_gap_eV": 0.0, "states_at_fermi_level_per_eV_per_atom": 0.2, "unenhanced_sommerfeld_coefficient_mJ_per_K2_per_mol_of_atoms": 0.48, "density_g_per_cm3": 5.49, "volume_Å3_per_atom": 33.19, "magnetic_order": "ferromagnetic", "kind_of_order_is_decided_in_this_method": false, "net_moment_μB_per_formula_unit": 7.0, "formation_energy_with_spin_orbit_eV_per_atom": -1.028, "band_gap_with_spin_orbit_eV": 0.0, "states_at_fermi_level_with_spin_orbit_per_eV_per_atom": 0.26, "dimensions_of_bonding": 3, "is_polar": false, "nearest_neighbours_Å": {"Cr–Te": 2.88, "Np–Te": 3.1, "K–Te": 3.39}, "neighbours": {"K1": "6 Te (4 at 3.39 and 2 at 3.41 Å)", "K2": "6 Te at 3.59 Å [KTe₆ octahedron, angles 75 to 105°]", "Cr": "6 Te at 2.88 Å [CrTe₆ octahedron, angles 82 to 98°]", "Np": "6 Te (4 at 3.10 and 2 at 3.13 Å) [NpTe₆ octahedron, angles 83 to 97°]", "Te1": "2 Cr at 2.88 Å, 1 Np at 3.13 Å and 3 K (1 at 3.41 and 2 at 3.59 Å)", "Te2": "1 Cr at 2.88 Å, 2 Np at 3.10 Å and 3 K (2 at 3.39 and 1 at 3.59 Å)"}, "lowest_mixture_of_other_formulas": [{"formula": "KCrTe2", "space_group": "P-3m1", "share_of_atoms": 0.5, "formation_energy_eV_per_atom": -0.81, "structure_is_from": "OQMD"}, {"formula": "KNpTe2", "space_group": "R-3m", "share_of_atoms": 0.5, "formation_energy_eV_per_atom": -1.435, "structure_is_from": "Alexandria"}], "energy_above_that_mixture_meV_per_atom": 69}, "notes_on_the_results": {"notes": ["The values with spin–orbit coupling rest on a further run, with no atom moved and the spins started along c. All the others leave it out. With Pa to Cm we haven't tested the coupling's effect on the formation energy against measurement, and it can differ much between functionals and between programs. The coupling's change in the states at the Fermi level is only rough, above all near a band's edge, since its tetrahedra aren't corrected for the bands' curvature.", "The hull is built from a list of measured and predicted phases of these elements, in the same method. Most of those were relaxed by a learned potential and then loosely by DFT, which in a few left the potential's cell as it was. Where a further search of such a phase's structure and magnetic order ended lower and lowers the hull, that result counts.", "Through its 6 Te, Cr shares edges with 2 Cr and 4 Np. Through its 6 Te, Np shares edges with 4 Cr and 2 Np. That count leaves out K.", "The magnetic order is undecided, since the lowest states are too close to rank with confidence.", "It has no gap, as the valence and conduction bands overlap, by at least 0.25 eV. DFT can miss strong correlation in the 5f bands of neptunium, so the real states at the Fermi level may be quite different.", "With spin–orbit coupling it has no gap, as the valence and conduction bands, of both spins together, overlap by at least 0.46 eV. Without it there is none, as they overlap by at least 0.25 eV. The two overlaps come from different k-points, so a change in them needn't all be the coupling's."]}, "run_times": {"relaxation_and_ground_state": ["The learned potential PET-OMat, first guess at the structure, which DFT may not use (8 atoms): 7 s on 4 vCPUs (AMD EPYC).", "r²SCAN+rVV10 single point (8 atoms, 36 k-points, spin-polarised): 4.3 min on 4 vCPUs (Intel Xeon).", "r²SCAN+rVV10 single point, 12 runs (spin-polarised): from 30 s (8 atoms, 200 k-points, light settings) to 6.8 min (8 atoms, 336 k-points) on 16 vCPUs (Intel Xeon), summing to 39 min.", "r²SCAN+rVV10 single point, 2 runs (16 atoms, 168 k-points, spin-polarised): 14 to 17 min each on 32 vCPUs (Intel Xeon).", "r²SCAN+rVV10 relaxation (8 atoms, 144 k-points, spin-polarised, 6 steps): 4.8 min on 16 vCPUs (Intel Xeon).", "r²SCAN+rVV10 relaxation (16 atoms, 80 k-points, spin-polarised, 4 steps): 9.8 min on 32 vCPUs (Intel Xeon).", "r²SCAN+rVV10 relaxation, with its SCF unconverged (16 atoms, 80 k-points, spin-polarised): 6.9 min on 16 vCPUs (Intel Xeon).", "r²SCAN+rVV10 single point, with its SCF unconverged (16 atoms, 168 k-points, spin-polarised): 14 min on 16 vCPUs (Intel Xeon).", "r²SCAN+rVV10 single point with band energies, 4 runs (8 atoms, 336 k-points, spin-polarised): from 6.2 min (bands at 15 k-points) to 12 min (bands at 251 k-points) on 16 vCPUs (Intel Xeon), summing to 37 min.", "r²SCAN+rVV10 single point with density of states (8 atoms, 72 k-points, 576-point k-mesh for the density of states, spin-polarised): 2.4 min on 16 vCPUs (Intel Xeon).", "r²SCAN+rVV10+SOC single point with density of states (8 atoms, 72 k-points, 576-point k-mesh for the density of states): 10 min on 16 vCPUs (Intel Xeon).", "r²SCAN+rVV10+SOC single point with band energies (8 atoms, 72 k-points, bands at 20 k-points): 8.7 min on 16 vCPUs (Intel Xeon).", "Together these used 55 vCPU-hours."]}}